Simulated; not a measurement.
{"material": "Be(0001) on Cu₂O(111) (cuprite structure)", "family": "metal films on ceramics with which they would react", "design": {"metal": "Be(0001)", "substrate": "Cu2O(111)"}, "interface": "Be(0001) on Cu₂O(111) (cuprite structure)", "metal_structure": "hcp", "model": "A clean film on a clean face, at 0 K. It is strained to a common cell with at least six of its atoms to a layer, and never to a smaller one or a multiple of that, even where the two lattices match, so it usually meets the face at many different sites. The work of adhesion is the work to part them, or twice the metal's surface energy if that is less. The contact angle follows from it by the Young–Dupré equation.", "method": "r²SCAN+rVV10 with PAW at 450 eV, in the DFT code. The learned potential PET-MAD searched for the face's reconstruction and the film's placing, and DFT relaxed the lowest that it found, with the ceramic's lower half held and the film's outer layers rigid. There is no dipole correction. Each material's crystal and surface energy, and an insulator's band edges, were calculated once beforehand, and aren't among this design's timed runs.", "check_against_measurements": {"summary": "This method failed its check. On 45 pairs that would react, changes in the work of adhesion were 1.3 J/m² from those of liquid drops, mostly read at second hand, where 0.45 was allowed and predicting none gives 0.94. Under half of the large changes had the right sign. The drops' works were divided by 0.78, for temperature. A real drop lies on the products of its reaction, while this film lies on the unreacted crystal. The angle was not scored, and the height and any barrier are unchecked.", "properties": {}}, "warnings": ["A barrier below about 1 eV may be no barrier at all, since r²SCAN's Fermi level stops near its own conduction edge, which lies up to 0.8 eV below HSE06's."], "work_of_adhesion_J_per_m2": 2.84, "work_to_part_J_per_m2": 2.84, "work_to_part_before_sides_relax_J_per_m2": 5.76, "work_to_part_by_PET_MAD_J_per_m2": 2.41, "given_back_as_sides_relax_J_per_m2": {"film": 0.28, "ceramic": 2.64}, "contact_angle_degrees": 65, "metal_surface_energy_J_per_m2": 1.99, "ceramic_surface_energy_mean_of_both_faces_J_per_m2": 1.05, "first_layer_above_highest_ceramic_atom_angstrom": 0.76, "first_layer_to_nearest_ceramic_atom": {"Be–O": {"least_angstrom": 1.55, "mean_angstrom": 2.34, "film_atoms": 7, "film_atoms_near_the_least": 3, "near_means_within_angstrom": 0.35}, "Be–Cu": {"least_angstrom": 2.17, "mean_angstrom": 2.35, "film_atoms": 7, "film_atoms_near_the_least": 6, "near_means_within_angstrom": 0.35}}, "in_the_top_angstrom_of_a_cell_of_the_bare_face": "1 O and 4 Cu", "area_angstrom2": 31.0, "film_principal_strains": [0.0002, 0.0002], "angle_as_laid_between_film_shortest_in_plane_bond_and_face_shortest_repeat_degrees": 19.1, "k_mesh": [5, 5, 1], "electron_barrier_with_HSE06_edges_eV": 0.76, "ceramic_HSE06_gap_on_its_mesh_eV": 2.07, "barrier_range_over_the_middle_atoms_eV": 0.61, "barrier_definition": "The bulk's HSE06 conduction edge, lined up on the electrostatic potential at the slab's middle atoms, less the slab's r²SCAN+rVV10 Fermi level. The range is the span of those atoms' line-ups. That span is between single sites of a thin, relaxed slab, and isn't the mean's error. In 173 test designs the innermost atoms alone moved the mean by at most about 0.25 eV.", "bulk_HSE06_and_r2SCAN_edges_seconds_on_16_CPUs": 8, "structure_relaxed_by_PET_MAD": {"cell_angstrom": [[5.981, 0.0, 0.0], [2.99, 5.179, 0.0], [0.0, 0.0, 26.357]], "elements": ["O", "Cu", "Cu", "Cu", "Cu", "O", "O", "Cu", "Cu", "Cu", "Cu", "O", "O", "Cu", "Cu", "Cu", "Cu", "O", "O", "Cu", "Cu", "Cu", "Cu", "O", "Be", "Be", "Be", "Be", "Be", "Be", "Be", "Be", "Be", "Be", "Be", "Be", "Be", "Be", "Be", "Be", "Be", "Be", "Be", "Be", "Be", "Be", "Be", "Be", "Be", "Be", "Be", "Be"], "positions_angstrom": [[3.434, 5.028, 5.5], [7.048, 3.242, 6.388], [1.82, 0.795, 6.198], [3.418, 3.344, 6.139], [4.92, 0.591, 6.181], [3.425, 1.579, 6.677], [5.958, 3.451, 7.92], [3.154, 1.663, 8.526], [7.426, 4.311, 8.654], [6.007, 1.746, 8.591], [4.501, 4.321, 8.583], [0.0, 0.0, 9.154], [2.953, 1.768, 10.347], [5.829, -0.047, 10.984], [4.412, 2.607, 11.129], [5.957, 5.219, 11.038], [7.422, 2.628, 11.028], [5.917, 3.497, 11.728], [5.706, -0.1, 12.773], [6.281, 3.119, 13.588], [1.502, 0.949, 12.874], [2.852, 3.165, 13.38], [4.296, 1.088, 13.47], [1.545, 0.118, 14.712], [3.306, 2.08, 15.359], [5.379, 2.726, 15.526], [5.957, 4.964, 15.247], [7.548, 3.53, 15.411], [7.9, 5.766, 15.574], [9.612, 4.204, 15.389], [7.018, 1.462, 15.327], [6.63, 5.993, 17.273], [5.819, 1.537, 17.27], [6.238, 3.789, 17.267], [7.931, 2.286, 17.219], [8.375, 4.503, 17.248], [4.106, 3.029, 17.238], [10.507, 5.239, 17.343], [3.241, 2.044, 19.072], [5.377, 2.784, 19.072], [5.804, 5.004, 19.072], [7.513, 3.524, 19.072], [7.94, 5.744, 19.072], [9.649, 4.264, 19.072], [7.086, 1.304, 19.072], [6.658, 5.99, 20.857], [5.804, 1.551, 20.857], [6.231, 3.77, 20.857], [7.94, 2.291, 20.857], [8.367, 4.51, 20.857], [4.095, 3.031, 20.857], [10.503, 5.25, 20.857]]}, "structure_relaxed_by_DFT": {"cell_angstrom": [[5.981, 0.0, 0.0], [2.99, 5.179, 0.0], [0.0, 0.0, 26.357]], "elements": ["O", "Cu", "Cu", "Cu", "Cu", "O", "O", "Cu", "Cu", "Cu", "Cu", "O", "O", "Cu", "Cu", "Cu", "Cu", "O", "O", "Cu", "Cu", "Cu", "Cu", "O", "Be", "Be", "Be", "Be", "Be", "Be", "Be", "Be", "Be", "Be", "Be", "Be", "Be", "Be", "Be", "Be", "Be", "Be", "Be", "Be", "Be", "Be", "Be", "Be", "Be", "Be", "Be", "Be"], "positions_angstrom": [[3.434, 5.028, 5.5], [7.048, 3.242, 6.388], [1.82, 0.795, 6.198], [3.418, 3.344, 6.139], [4.92, 0.591, 6.181], [3.425, 1.579, 6.677], [5.958, 3.451, 7.92], [3.154, 1.663, 8.526], [7.426, 4.311, 8.654], [6.007, 1.746, 8.591], [4.501, 4.321, 8.583], [0.0, 0.0, 9.154], [2.945, 1.809, 10.343], [5.837, -0.038, 10.971], [4.386, 2.648, 11.162], [5.938, 5.265, 11.058], [7.401, 2.658, 11.039], [5.897, 3.54, 11.732], [5.661, -0.118, 12.738], [6.282, 3.062, 13.575], [1.425, 0.953, 12.818], [2.787, 3.147, 13.38], [4.359, 1.162, 13.53], [1.541, 0.08, 14.642], [3.308, 2.088, 15.363], [5.374, 2.69, 15.508], [5.923, 4.969, 15.266], [7.529, 3.521, 15.394], [7.876, 5.74, 15.583], [9.617, 4.208, 15.376], [7.03, 1.407, 15.304], [6.61, 5.987, 17.267], [5.824, 1.515, 17.256], [6.227, 3.778, 17.252], [7.931, 2.271, 17.206], [8.374, 4.495, 17.245], [4.119, 3.032, 17.225], [10.504, 5.236, 17.375], [3.24, 2.034, 19.082], [5.376, 2.774, 19.082], [5.803, 4.993, 19.082], [7.511, 3.514, 19.082], [7.939, 5.733, 19.082], [9.647, 4.254, 19.082], [7.084, 1.294, 19.082], [6.657, 5.98, 20.867], [5.803, 1.54, 20.867], [6.23, 3.76, 20.867], [7.939, 2.28, 20.867], [8.366, 4.5, 20.867], [4.094, 3.02, 20.867], [10.502, 5.24, 20.867]]}, "notes_on_the_results": {"warnings": ["The ceramic's top, from which the height is taken, is at its highest O, and 0.63 Å above the bare face's. Of the atoms in its outer 1 Å, 1 of 1 O has risen by 0.63 Å, 2 of 4 Cu have risen by 0.20 to 0.45 Å and 1 of 4 Cu has sunk by 0.50 Å. The rest have kept their heights within 0.1 Å.", "Relaxed from where they part, the two sides would give 3.37 J/m². The work to part is less, since a side lies lower when it's relaxed as it was first made.", "The ceramic itself would cleave for less than the work of adhesion, at 2.10 J/m².", "By PET-MAD's energies of known phases, these two would react, by 1.12 eV an atom. This is their contact before any new phase has grown."]}, "run_times": ["search of a film's placings with PET-MAD (52 atoms): 75 s on 16 vCPUs (AMD EPYC).", "r²SCAN+rVV10 relaxation of a slab, 6 runs (24 to 52 atoms): 19 to 693 s each on 16 vCPUs (AMD EPYC, Intel Xeon).", "r²SCAN+rVV10 levels of a slab (52 atoms): 70 s on 16 vCPUs (Intel Xeon)."]}